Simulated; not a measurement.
{"formula": "CaIn2P2", "space_group": "R-3m", "property": "large polarons", "method": {"name": "r²SCAN+rVV10, by Fröhlich's model and Feynman's solution of it, from the band masses, the Born charges and the vibrations at Γ, with the response to a field in r²SCAN", "program": "dft", "known_error": "In our tests on six simple semiconductors and halides, the electrons' coupling lay within 20% of the value that follows from measurements in five (listed by Devreese, arXiv:cond-mat/0004497) and was half of it in CuCl (whose measured phonon we took from memory), and holes, edges of d or f bands and compounds of Pb, Bi or Po weren't tested."}, "notes": ["Spin–orbit coupling is left out. Where an edge is made of the levels of In, other than s levels, it can change that carrier's mass severalfold, and the other values change with the mass.", "Masses are in electron masses, at the polar phonons' energy from each band edge, and α is the Fröhlich coupling. The model leaves out short-range forces, which can trap a carrier whatever its α.", "Here k is in the reciprocal vectors of the cell that is given."], "caution": "Some of these results are doubtful; see the notes after them.", "values": {"electron_frohlich_coupling": 0.377, "electron_polaron_binding_meV": 15, "electron_polaron_mass_m_e": 0.28, "hole_frohlich_coupling": 0.401, "hole_polaron_binding_meV": 16, "hole_polaron_mass_m_e": 0.23, "mean_longitudinal_polar_phonon_meV": 40}, "structure": {"cell": {"a": 4.037, "c": 26.088}, "sites": [["Ca", "3a", 0, 0, 0], ["In", "6c", 0, 0, 0.4468], ["P", "6c", 0, 0, 0.265]], "relaxed_in": "r²SCAN+rVV10", "starting_structure": "a calculated one from the Alexandria database"}, "ground_state": {"method": "r²SCAN+rVV10", "program": "dft", "energy_above_hull_meV_per_atom": 0, "magnetic_order": "none"}, "notes_on_the_results": {"notes": ["ε∞ is 10.14 and ε₀ is 16.9, and 1/ε∞ − 1/ε₀, as a mean over directions, is 0.0393. The longitudinal polar modes that screen most lie at about 40 meV.", "Electrons, at the zone-boundary point k = (0.5, 0, 0.5): the conductivity mass is 0.26, and α uses ⟨√m⟩² = 0.27. Summed over the polar modes, α is 0.38, and with a mean phonon of 40 meV the length √(ħ/2mω) is 18.9 Å. The polaron is bound by 15.1 meV, and its mass is 0.28.", "Holes, at the zone-boundary point k = (0, 0, 1.5): the conductivity mass is 0.20, and α uses ⟨√m⟩² = 0.31. Summed over the polar modes, α is 0.40, and with a mean phonon of 40 meV the length √(ħ/2mω) is 17.6 Å. The polaron is bound by 16.2 meV, and its mass is 0.23. With the band's anisotropy, the coupling is taken to add to the polaron's mass as α = 0.63 would in a round band. By direction and band, the masses run from about 0.074 to 0.89 or more, so one mass stands for them only roughly.", "With so narrow a calculated gap, ε∞ and a light band's mass can be far off, and the polarons' values with them.", "The remaining notes are on the crystal's structure and ground state.", "At its size, the gap in r²SCAN+rVV10 is typically 20 to 40% too narrow, by our tests, and can be under half the real one."]}, "run_times": {"this_property": ["r²SCAN+rVV10 finite-difference Γ-point phonons with their ground state (5 atoms, 242 k-points): 22 s on 16 vCPUs (Intel Xeon).", "r²SCAN DFPT permittivity and Born charges with their ground state (5 atoms, 242 k-points, 512-point k-mesh for the density and further k-points of its own for the field's response): 27 s on 16 vCPUs (AMD EPYC).", "r²SCAN+rVV10 single point with band energies, 4 runs (5 atoms, 242 k-points): from 7 s (bands at 12 k-points) to 14 s (bands at 98 k-points) on 4 vCPUs (Intel Xeon), summing to 40 s.", "Together these used 16 vCPU-minutes."]}}